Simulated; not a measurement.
{"formula": "LaCuO3", "space_group": "Pm-3m", "property": "dielectric response", "method": {"name": "PBEsol+U (U = 7 eV on Cu) perturbation theory, at 0 K", "program": "dft", "known_error": "In our tests of PBEsol on magnetic insulators, nearly all with a U, the electronic permittivity was typically 17% above the measured one (17 crystals, whose mean errors ran from 5 to 40%), and the static one typically 15% off, mostly too high, and at worst by about 43% (19, many measured at room temperature)."}, "notes": ["The remaining notes are on the crystal's structure and ground state.", "A real form can lie above another if it is made at high pressure or temperature. DFT can also misrank two forms, as r²SCAN puts rutile above anatase, and hcp Co above bcc.", "r²SCAN can choose the wrong magnetic order, or give one to a crystal that really has none."], "caution": "The crystal's structure or ground state is in some doubt; see the notes after the results.", "values": {"static_permittivity": null, "electronic_permittivity": null, "ionic_permittivity": null, "refractive_index": null, "principal_refractive_indices": null, "birefringence": null, "reflectance_below_the_gap": null, "electronic_polarisability_Å3_per_formula_unit": null, "static_permittivity_tensor": null, "electronic_permittivity_tensor": null, "born_charges_e": null, "infrared_active_frequencies_cm-1": null, "permittivity_that_each_adds": null, "other_optical_frequencies_cm-1": null, "highest_polar_longitudinal_frequency_cm-1": null}, "structure": {"cell": {"a": 3.841}, "sites": [["La", "1a", 0, 0, 0], ["Cu", "1b", 0.5, 0.5, 0.5], ["O", "3c", 0, 0.5, 0.5]], "relaxed_in": "r²SCAN", "starting_structure": "a measured one from the Crystallography Open Database"}, "ground_state": {"method": "r²SCAN", "program": "dft", "energy_above_hull_meV_per_atom": 18, "magnetic_order": "antiferromagnetic"}, "notes_on_the_results": {"notes": ["No permittivity is given. Perturbation theory here doesn't take r²SCAN with spin, so the crystal was relaxed again in PBEsol+U, with a U of 7 eV on Cu. These results are for that crystal, and the structure that is given is the one from which it began. The new cell is 0.7% smaller. In PBEsol+U the crystal has no gap, so it screens a steady field completely.", "The remaining notes are on the crystal's structure and ground state.", "The crystal's relaxation began in space group P4/mmm with 5 atoms in the primitive cell, and ended within 0.03 Å of the higher symmetry of space group Pm-3m.", "The crystal lies 18 meV per atom above another structure of this formula, a measured one (COD 1551940) in space group R-3c.", "Without a U, the gap in r²SCAN of a compound with moments on an open d shell can be several times too narrow."]}, "run_times": {"this_property": ["PBEsol+U single point, 13 runs (10 atoms, spin-polarised): from 2 s (4×4×4 k-mesh, light settings) to 13 s (9×9×9 k-mesh) on 4 vCPUs (AMD EPYC), summing to 61 s.", "PBEsol+U search for the lowest filling of the orbitals, 2 runs (10 atoms, 3×3×3 k-mesh, spin-polarised, light settings): 2 to 5 s each on 4 vCPUs (AMD EPYC).", "PBEsol+U relaxation (10 atoms, 7×7×7 k-mesh, spin-polarised, 5 steps): 21 s on 16 vCPUs (Intel Xeon).", "PBEsol+U single point with band energies, 2 runs (10 atoms, 9×9×9 k-mesh, spin-polarised): 7 s (bands at 20 k-points) and 10 s (bands at 72 k-points) on 4 vCPUs (AMD EPYC).", "PBEsol+U single point with band energies (10 atoms, 9×9×9 k-mesh, bands at 232 k-points, spin-polarised): 7 s on 16 vCPUs (AMD EPYC).", "Together these used 13 vCPU-minutes."]}}